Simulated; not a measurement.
{"formula": "C20H18N2O2S2", "space_group": "P-1", "property": "Bader charges", "method": {"name": "r²SCAN+rVV10, with Bader's analysis of the density", "program": "our DFT code", "known_error": "In our tests on over 100 crystals, our DFT code's and VASP's mean charges of an element differed by 0.01 e in the median, and by about 0.3 e at most, in perchlorates, where our DFT code's match a calculation with all the electrons."}, "notes": ["Sites are numbered by element in the order of the structure's list, and are given only where an element's atoms differ by 0.05 e or more.", "A Bader charge is not an oxidation state: in a salt it's usually smaller, and in an alloy it also counts how the atoms share the space.", "Our own script averages the atoms' charges, and gives any maximum of the density on a bond between two like atoms of a non-metal or metalloid to those atoms."], "caution": "The crystal's structure or ground state is in some doubt; see the notes after the results.", "values": {"mean_charges_e": {"C": 0.15, "H": 0.11, "O": -1.19, "N": -1.34, "S": 0.1}, "charges_of_unlike_sites_e": {"C1": -0.02, "C2": 0.41, "C3": 0.48, "C4": -0.02, "C5": -0.18, "C6": -0.01, "C7": 0.97, "C8": -0.02, "C9": -0.02, "C10": -0.15, "H1": 0.06, "H2": 0.06, "H3": 0.06, "H4": 0.48, "H5": 0.06, "H6": 0.09, "H7": 0.04, "H8": 0.09, "H9": 0.05}, "mean_basin_volumes_Å3": {"C": 9.8, "H": 5.7, "O": 18.4, "N": 12.6, "S": 22.6}}, "structure": {"cell": {"a": 3.771, "b": 9.304, "c": 11.843, "alpha": 94.24, "beta": 97.56, "gamma": 96.13}, "sites": [["C", "2i", 0.0056, 0.4069, 0.3556], ["C", "2i", 0.0324, 0.2858, 0.282], ["C", "2i", 0.03, 0.9149, 0.594], ["C", "2i", 0.1118, 0.5452, 0.327], ["C", "2i", 0.1642, 0.3033, 0.1774], ["C", "2i", 0.195, 0.1436, 0.5029], ["C", "2i", 0.2427, 0.0638, 0.6002], ["C", "2i", 0.2419, 0.5632, 0.224], ["C", "2i", 0.2633, 0.4436, 0.149], ["C", "2i", 0.3552, 0.2146, 0.9674], ["H", "2i", 0.0853, 0.6403, 0.3825], ["H", "2i", 0.1115, 0.609, 0.5668], ["H", "2i", 0.1548, 0.2734, 0.9216], ["H", "2i", 0.2567, 0.9206, 0.7549], ["H", "2i", 0.3496, 0.2493, 0.5072], ["H", "2i", 0.332, 0.6717, 0.2045], ["H", "2i", 0.3675, 0.4594, 0.0694], ["H", "2i", 0.3966, 0.1205, 0.9123], ["H", "2i", 0.3895, 0.7163, 0.0094], ["O", "2i", 0.4503, 0.1062, 0.6892], ["N", "2i", 0.0873, 0.8548, 0.693], ["S", "2i", 0.2048, 0.1445, 0.0924]], "relaxed_in": "r²SCAN+rVV10", "starting_structure": "a measured one from the Crystallography Open Database"}, "ground_state": {"method": "r²SCAN+rVV10", "program": "our DFT code", "energy_above_hull_meV_per_atom": 196, "magnetic_order": "none"}, "notes_on_the_results": {"notes": ["The remaining notes are on the crystal's structure and ground state.", "In our tests on crystals of molecules, so narrow a gap in r²SCAN+rVV10 was typically 25 to 40% narrower than HSE06's, which may itself be too narrow."]}, "run_times": {"this_property": ["Our DFT code, r²SCAN+rVV10 single point with Bader charges (44 atoms, 108 k-points): 28 s on 16 vCPUs (AMD EPYC)."]}}